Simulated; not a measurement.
{"formula": "NiMn4O8", "space_group": "C2/m", "property": "magnetic ground state among collinear orders", "method": {"name": "r²SCAN+U (U = 2.4 eV on Ni and 1.7 eV on Mn)", "program": "dft", "known_error": "On oxides and halides with a U in our tests, it told rightly whether a magnet has a net moment or is an antiferromagnet in 158 of 184, missed measured ordered moments by 0.3 μB on average, and gave an order to 10 of 11 that really have none. Its competing phases and elements may have used one too. Put on one zero, their energies agreed within 0.13 meV per atom in nine of ten, but about one magnetic run in fifty ended in another state."}, "notes": ["The moments are spins alone, and a site's is that within a sphere whose radius is about 0.4 of its atom's shortest bond.", "A label such as Mn1 counts that element's sites, in the structure's order.", "In our tests on oxides, the gap in r²SCAN with a U missed measured ones by 0.5 eV on average, and was about as often too wide as too narrow."], "caution": "Some of these results are doubtful; see the notes after them.", "values": {"magnetic_order": "ferrimagnetic", "kind_of_order_is_decided_in_this_method": true, "net_moment_μB_per_formula_unit": 12.0, "magnetisation_T": 0.96, "site_moments_μB": {"Ni": -1.66, "Mn1": 3.33, "Mn2": 2.65, "O1": -0.06, "O2": -0.05}, "list_of_orders": [{"order": "the ground state's order (spins opposed in all of the Mn2–Ni pairs at 2.61 Å, none of the Mn1–Mn1 pairs at 2.82 Å, none of the Mn2–Mn2 pairs at 2.87 Å, all of the Mn2–Ni pairs at 3.63 Å, all of the Mn1–Ni pairs at 3.69 Å, all at 4.06 Å and none of the Mn2–Mn2 pairs at 5.26 Å)", "energy_meV_per_magnetic_atom": -35}, {"order": "spins opposed in all of the Mn2–Ni pairs at 2.61 Å, none of the Mn1–Mn1 pairs at 2.82 Å, half of the Mn2–Mn2 pairs at 2.87 Å, half of the Mn2–Ni pairs at 3.63 Å, half of the Mn1–Ni pairs at 3.69 Å, all at 4.06 Å and none of the Mn2–Mn2 pairs at 5.26 Å", "energy_meV_per_magnetic_atom": -22}, {"order": "spins opposed in all of the Mn2–Ni pairs at 2.61 Å, all of the Mn1–Mn1 pairs at 2.82 Å, none of the Mn2–Mn2 pairs at 2.87 Å, all of the Mn2–Ni pairs at 3.63 Å, half of the Mn1–Ni pairs at 3.69 Å, half at 4.06 Å and none of the Mn2–Mn2 pairs at 5.26 Å", "energy_meV_per_magnetic_atom": -20}, {"order": "parallel spins", "energy_meV_per_magnetic_atom": 0}]}, "structure": {"cell": {"a": 9.719, "b": 5.674, "c": 6.759, "beta": 128.57}, "sites": [["Ni", "2a", 0, 0, 0], ["Mn", "4h", 0, 0.2521, 0.5], ["Mn", "4i", 0.2714, 0, 0.0047], ["O", "4i", 0.0196, 0, 0.7073], ["O", "4i", 0.4997, 0, 0.6912], ["O", "8j", 0.2074, 0.2308, 0.1422]], "relaxed_in": "r²SCAN+U (U = 2.4 eV on Ni and 1.7 eV on Mn)", "starting_structure": "a calculated one from the Alexandria database"}, "ground_state": {"method": "r²SCAN+U", "program": "dft", "energy_above_hull_meV_per_atom": 61}, "notes_on_the_results": {"notes": ["By their coarse meshes of k-points, the list's energies can be several meV off.", "Learned potentials relaxed some other structures of this formula and put them higher, and DFT didn't calculate them, so one may still be lower.", "Spins are opposed in all of the Mn2–Ni pairs at 2.62 Å and in none of the Mn1–Mn1 pairs at 2.81 Å.", "This is the lowest state found from 25 collinear starts. The list's distances and energies, per Ni or Mn atom, are from rougher runs with fewer k-points, on the structure relaxed from parallel spins. With the two compared states relaxed and with the full k-points, this state lies 36 meV per Ni or Mn atom below parallel spins. The list leaves out further states, from −18.7 up.", "The electrons with a U may settle in several states, and this is the lowest that a search found in this cell."]}}